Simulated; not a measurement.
{"formula": "TaNiCu", "space_group": "P-6m2", "property": "optical response and colour of a metal", "method": {"name": "r²SCAN", "program": "dft", "known_error": "In our tests on 21 metals, its reflectance near 633 nm missed the measured one by 4 percentage points in the median, but by 19 to 28 in copper, TiN and AuAl₂, and in an earlier test by 38 in VN."}, "notes": ["The spectrum is that of independent particles, without local fields or spin–orbit coupling. The free electrons' damping isn't calculated, but taken as 0.1 eV. The transitions between bands are smeared by 0.1 eV, and their lifetimes, which would smooth peaks and dips, are left out.", "A reflectance is a flat surface's at normal incidence, and the colour is that of its mirror reflection in daylight. They and ε are means over polarisations. The film is free-standing and has that mean ε, and the sunlight is AM1.5G. The sphere is far smaller than the wavelength, and a value for a range is a mean over photon energy.", "r²SCAN puts the filled d bands of Cu too high, so any transitions from them begin too low, in a true metal by some tenths of an eV.", "The lowest plasmon is taken as the first energy at which ε₁ rises through zero with an ε₂ under 2, or under 5 if that zero is sharp. The strongest peak of energy loss can lie far higher. Over 8 eV ε₁ often grazes zero, so the plasmon can be many eV wide, and another zero could have counted. Its energy hasn't been tested against measurement."], "values": {"unscreened_plasma_energy_of_free_electrons_eV": 5.74, "least_unscreened_plasma_energy_over_polarisations_eV": 5.19, "polarisation_of_plasmon_and_onset": "along c", "lowest_plasmon_eV": 16.42, "interband_onset_eV": null, "reflectance_percent": {"450 nm": 59, "550 nm": 59, "633 nm": 56, "650 nm": 56}, "permittivity_at_633_nm": {"ε1": 7.6, "ε2": 30}, "interband_ε2": {"0.5 eV": 35, "0.75 eV": 18, "1 eV": 17, "1.25 eV": 23, "1.5 eV": 24, "2 eV": 31, "3 eV": 25, "5 eV": 8.0}, "colour_CIELAB": {"L*": 81, "a*": 0, "b*": -1, "C*": 1}, "sunlight_absorbed_by_an_opaque_piece_percent": 40, "daylight_through_a_10_nm_film_percent": 15, "width_of_hyperbolic_range_eV": 0.0, "absorption_of_a_small_sphere_in_water_um2_per_um3": {"400 to 700 nm": 9.0, "700 to 1350 nm": 5.2}, "mean_interband_ε2_from_800_to_2500_nm": 22}, "structure": {"cell": {"a": 4.157, "c": 2.628}, "sites": [["Ta", "1a", 0, 0, 0], ["Ni", "1d", "1/3", "2/3", 0.5], ["Cu", "1f", "2/3", "1/3", 0.5]], "relaxed_in": "r²SCAN", "starting_structure": "a calculated one from the Alexandria database"}, "ground_state": {"method": "r²SCAN", "program": "dft", "energy_above_hull_meV_per_atom": 95, "magnetic_order": "none"}, "notes_on_the_results": {"notes": ["The free electrons' plasma energy is 5.74 eV (5.2 across c and 6.7 along c). The plasmon is given for light polarised along c, where the crystal conducts best. That polarisation's ε₁ first rises through zero at 1.15 eV, but with an ε₂ of 32 that is too damped to count as a plasmon. The lowest zero that is sharp, or has little loss, is the plasmon at 16.42 eV.", "Up to 8 eV, the mean ε₂ of the transitions between bands has a local peak of 32 at 2.0 eV. For light polarised along c, the ε₂ of the transitions between bands is already over 1 at 0.3 eV, the lowest energy that is looked at, so no onset is given. A clear window, in which it stays under 1 just above the plasmon, is looked for only where the plasmon lies under 5 eV.", "At 633 nm, by axis, ε is 10 + 24i across c and 1.8 + 44i along c. Depending on the polarisation, it reflects 52% across c and 65% along c, a contrast of 13 points.", "The absorption of a small sphere of it in water has no strong, clear peak between 0.5 and 5 eV, but rises to 73 μm² per μm³ by 5 eV. The sphere's plasmon needs ε₁ near −3.5 and a small ε₂.", "From 2.01 eV to 2.89 eV, ε₁ is negative for one polarisation and positive for another, and that is the widest of several such stretches. But to count as hyperbolic it has to be larger in size than ε₂ in both, and no such range is 0.05 eV wide. Within that stretch it comes nearest at 2.16 eV, where ε is 6.6 + 26i across c and −11 + 41i along c."]}, "run_times": {"this_property": ["r²SCAN single point with independent-particle optics (3 atoms, 1,936 k-points, 50 bands, k·p interpolation between the k-points): 66 s on 4 vCPUs (Intel Xeon)."]}}